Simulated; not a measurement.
{"formula": "Gd3Ga5O12", "space_group": "Ia-3d", "property": "magnetic ordering temperature, exchange couplings and magnons", "method": {"name": "r²SCAN fit to collinear orders' energies, with a classical Monte Carlo", "program": "The DFT code and UppASD 6.0.2", "known_error": "Our tests had too few crystals with such spins to give its error."}, "notes": ["These values belong to the calculated collinear order, which may well not be the real one, and another order would have others.", "The couplings are from the energies of collinear orders, with the relaxed crystal held. 11 runs were made, in cells of up to 160 atoms. The k-meshes have 8 to 27 points.", "The model leaves out anisotropy, which can hold a collinear order against a small gain.", "The Curie–Weiss temperature is much rougher than an ordering temperature, and can have the wrong sign where couplings compete.", "A coupling's neighbours are the number of such pairs that an atom of its first site has, on average.", "With the same couplings, quantum spins S would have mean-field and Curie–Weiss temperatures (S + 1)/S times as large as these classical ones.", "The model leaves out the spins' dipolar energy, which matters where they order at a few kelvin.", "The remaining notes are on the crystal's structure and ground state.", "The gap in r²SCAN is typically 20 to 30% too narrow, by our tests.", "r²SCAN can choose the wrong magnetic order, or give one to a crystal that really has none."], "caution": "Some of these results are doubtful; see the notes after them.", "values": {"neel_temperature_K": null, "mean_field_temperature_K": null, "curie_weiss_temperature_K": -3.3, "model_keeps_the_order": false, "magnon_bandwidth_meV": null, "mean_spins_with_what_they_induce_μB": {"Gd": 7.0}, "chief_couplings": [{"pair": "Gd–Gd", "distance_Å": 3.79, "neighbours": 4, "spins": "67% opposed", "J_meV": -0.21}, {"pair": "Gd–Gd", "distance_Å": 5.79, "neighbours": 8, "spins": "33% opposed", "J_meV": 0.0}, {"pair": "Gd–Gd", "distance_Å": 6.19, "neighbours": 2, "spins": "67% opposed", "J_meV": 0.0}, {"pair": "Gd–Gd", "distance_Å": 6.92, "neighbours": 8, "spins": "67% opposed", "J_meV": 0.0}, {"pair": "Gd–Gd", "distance_Å": 7.26, "neighbours": 4, "spins": "67% opposed", "J_meV": 0.0}]}, "measured": ["Measurements find no magnetic order, at low temperatures (quoted by Stewart et al., arXiv:1007.5013, 2010).", "The measured Weiss temperature is −2.3 K (quoted by Raju et al., arXiv:cond-mat/9906043, 1999).", "A measured Weiss temperature is the intercept of a fit, and depends on the range that is fitted and on the crystal field as well as on the exchange.", "Measured: Curie-Weiss temperature -2.3 K (garnet, magnetic susceptibility).", "Measured: Curie-Weiss temperature -2.3 K."], "structure": {"cell": {"a": 12.376}, "sites": [["Gd", "24c", 0.125, 0, 0.25], ["Ga", "16a", 0, 0, 0], ["Ga", "24d", 0.375, 0, 0.25], ["O", "96h", 0.0286, 0.0539, 0.6493]], "relaxed_in": "r²SCAN", "starting_structure": "a measured one from the Crystallography Open Database"}, "ground_state": {"method": "r²SCAN", "program": "dft", "energy_above_hull_meV_per_atom": 0, "magnetic_order": "antiferromagnetic", "kind_of_order_is_decided_in_this_method": false}, "notes_on_the_results": {"notes": ["They are fitted to E = −Σ J e·e over pairs of unit vectors, so a positive J favours parallel spins. There are 6 couplings, out to 7.3 Å, which take in those of longer bonds. The fit misses the energies by 0.00 meV per spin, where those energies span 0.57 meV per spin.", "All of one atom's couplings add up to: Gd +0.29 meV. In such a sum each counts as positive where it favours this order. In the model, parallel spins lie 0.57 meV per spin above this order, with the structure held.", "Cooled in UppASD, the model ends in a spiral or canted state, 0.07 meV per spin below this order. That gain is 31.9% of the cooled state's energy. In that state the Gd–Gd pairs at 3.79 Å that are parallel in this order have a mean cosine of −0.50, and the Gd–Gd pairs at 3.79 Å that are opposed in this order have a mean cosine of −0.50.", "In a classical Monte Carlo (UppASD) the cooled state orders at 0.15 K, against 1.6 K in mean field. Since that state isn't the collinear order that was calculated, neither of its temperatures is given as a value. Many other orders have almost the same energy, and the order in which the simulated sample began may only be frozen in, so the Monte Carlo's figure is an upper bound.", "The remaining notes are on the crystal's structure and ground state.", "The magnetic order is undecided, since the lowest states are too close to rank with confidence.", "The gap depends on the order: in r²SCAN and on the same k-points, another state, with a net moment of 7.0 μB per formula unit, has a gap that is 0.07 eV narrower."]}, "run_times": {"this_property": ["r²SCAN single point, 11 runs (spin-polarised): from 31 s (80 atoms, 3×3×3 k-mesh) to 90 s (160 atoms, 8 k-points) on 16 vCPUs, summing to 10 min.", "UppASD, classical Heisenberg Monte Carlo temperature scan with the model's ground state (12 spins and 156 couplings per cell, supercells of some thousands of spins): 33 s on 16 vCPUs (AMD EPYC).", "Together these used 2.9 vCPU-hours."]}}